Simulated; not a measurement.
{"material": "amorphous Al₃O₃N", "defect": "C in place of Al", "method": "These results are calculated by density functional theory, in the hybrid HSE06 unless a key names another functional. The film is modelled by 6 periodic cells, with no surface, which were chosen from 12 for a low energy and a wide gap. First the learned potential PET-MAD-S 1.6 quenched them from the melt at about 60 K/ps, with springs to keep hot anions from pairing. r²SCAN then aged each by keeping whichever of over 100 local disturbances lowered it, and r²SCAN+rVV10 relaxed it to zero stress. Plain r²SCAN then relaxed its atoms once more. Each site is a random Al atom of a cell. The film only relaxes about the defect, and isn't melted or annealed with it, so an impurity that was there during growth may be bonded otherwise. Our plane-wave PAW DFT code relaxed each charge at fixed volume and spin, first in r²SCAN (500 eV) from distorted starts and from the neighbouring charges' structures, and then in HSE06 (450 eV) from the best of those, at the k-point (¼, ¼, ¼), with Γ too for the band edges. Spin–orbit coupling and zero-point motion are left out. Charged cells have Kumagai and Oba's correction, and vertical levels that of Gake et al., both in our own code, with the film's dielectric constants from perturbation theory in r²SCAN, at Γ in one to three of its cells.", "known_error": "In our tests, mostly on vacancies, H and main-group guests in oxides and nitrides, a site's thermodynamic level in HSE06 moved by 0.05 eV in VASP at the same structures (root mean square), by 0.2 in a cell four times as large, and by 0.2 with 60% more starts, which moved a mean of six sites by 0.1. Most hardly moved, and a few by 1 eV or more. Those starts moved HSE06's vertical levels by 0.4 eV, and formation energies in both HSE06 and r²SCAN by 0.2, apart from two sites in Si₃N₄. Where we compared them, HSE06's gaps of such cells lay from about 1.5 eV under measured ones (SiO₂ and AlN) to about 1 over (Nb₂O₅), so whether a level near an edge is in a real film's gap isn't settled.", "check_against_measurements": "We found no measured level of an identified defect in an amorphous nitride. In HSE06, eleven vertical levels in amorphous oxides were 0.9 eV from measured absorption, photoemission and detrapping energies (root mean square), which misses our bar of 0.6, though an absorption also has the attraction that these leave out. The error in a change was 1.2 eV, against 2.1 for predicting none. HSE06's thermodynamic levels in two silicate glasses failed against redox potentials in melts: under 80% of pairs were in order, and changes were worse than predicting none. A melt compensates each charge and these cells don't, and the errors follow the defect's charge, by about 1 eV for each unit.", "definitions": "A level is the Fermi level at which two relaxed charges are equal in energy, whatever barrier lies between them. A vertical level keeps the atoms of its first charge, and has no attraction between electron and hole. Each method's edges are its own highest filled and lowest empty levels of the same cell with nothing added. They can be tail states, and they and the film's own traps can lie on the miscoordinated atoms that a fast quench leaves. U is the level at which a charge gains an electron less that at which it loses one. It is given only at sites where every carrier is on or beside the defect, and the spin on the C changes in both steps with no bond between anions made or broken, so its mean needn't be the difference of the mean levels. A carrier counts as spread if under about half of it lies in a sphere of 15 atoms' volume. So small a cell can't hold a shallow, hydrogen-like state. A state with no unpaired electron is spin-restricted. Each method has its own state of each charge, which is the lowest that it found, except that one with a spread carrier has to be 0.7 eV lower to count, and one with a carrier trapped elsewhere 0.5 eV. Charges that weren't tried can be lower, as the film itself can trap further carriers. A bond is any contact within 0.45 Å of the covalent radii's sum that no third atom bridges at over 80°. Formation energies have the Fermi level at the method's own valence edge, and exchange atoms with graphite and fcc Al. They leave out what the glass itself gained, where undoing the defect shows a gain. If the C held all the change, its formal valence would be the charge plus 3. An atom's spin or share is that in its Voronoi cell.", "charges_tried": ["+1", "0", "−1"], "site": "6 of 6", "place_angstrom": [2.73, 2.69, -0.15], "bonds_of_the_Al_that_was_there_in_r2scan": "O at 1.78, O at 1.85, O at 1.88, N at 1.91, O at 2.01 Å", "the_host_cells_atoms_by_number_of_bonds_in_r2scan": {"Al": {"4": 30, "5": 16, "6": 2}, "N": {"3": 3, "4": 13}, "O": {"3": 41, "4": 7}}, "structure_before_relaxing_made_from_the_r2scan_host": {"lattice_angstrom": [[10.571, -0.073, -0.04], [-0.075, 10.86, 0.079], [-0.041, 0.079, 10.579]], "positions_angstrom": {"Al1": [8.94, 5.71, 9.36], "Al2": [2.01, 1.91, 4.9], "Al3": [0.2, 10.23, 4.51], "Al4": [6.07, 4.54, 8.64], "Al5": [5.34, 1.67, 9.8], "Al6": [-0.13, 4.74, 6.77], "Al7": [8.74, 5.24, 4.25], "Al8": [7.99, 3.13, 10.71], "Al9": [10.03, 6.71, 1.65], "Al10": [9.63, 2.26, 4.95], "Al11": [1.57, 8.31, 3.0], "Al12": [0.08, 1.65, 10.36], "Al13": [0.91, 4.6, 4.06], "Al14": [5.03, 9.9, 1.09], "Al15": [8.02, 10.0, 6.24], "Al16": [2.28, 0.01, 1.42], "Al17": [7.71, 8.81, 0.85], "Al18": [6.19, 1.69, 6.81], "Al19": [0.58, 1.85, 7.75], "Al20": [6.01, 4.5, 5.49], "Al21": [3.66, 4.23, 3.68], "Al22": [4.29, 7.11, 2.81], "Al23": [0.39, 4.37, 10.06], "Al24": [3.97, 7.96, 8.19], "Al25": [6.89, 2.9, 3.47], "Al26": [0.96, 7.15, 8.51], "Al27": [0.68, 9.63, 7.32], "Al28": [5.46, 6.88, 0.22], "Al29": [6.91, 6.31, 2.73], "Al30": [8.07, 0.53, 8.9], "Al31": [3.58, 2.64, 7.57], "Al32": [5.37, 4.1, 1.15], "Al33": [3.34, 5.34, 9.46], "Al34": [7.77, 6.62, 6.83], "Al35": [6.03, 8.68, 5.1], "Al36": [4.52, 1.37, 3.05], "Al37": [3.59, 10.78, 6.03], "Al38": [0.26, 7.02, 5.55], "Al39": [7.05, 8.45, 8.53], "Al40": [7.52, 11.0, 3.33], "Al41": [3.05, -0.09, 9.0], "Al42": [10.13, 9.89, 1.95], "Al43": [3.09, 5.43, 6.42], "Al44": [9.74, 9.33, 10.04], "Al45": [2.92, 8.38, 5.62], "Al46": [2.58, 8.2, 10.83], "Al47": [1.9, 5.64, 1.59], "N48": [0.14, 8.69, 8.81], "N49": [0.01, 5.43, 8.49], "N50": [9.47, 8.42, 1.13], "N51": [4.31, 8.11, 1.16], "N52": [7.45, 0.49, 7.2], "N53": [2.71, 7.12, 9.28], "N54": [7.9, 9.62, 9.66], "N55": [7.01, 4.77, 4.01], "N56": [1.32, 5.42, 5.65], "N57": [7.09, 8.33, 6.63], "N58": [5.13, 5.26, 10.09], "N59": [9.25, 6.0, 5.9], "N60": [1.43, 7.4, 1.42], "N61": [3.48, 4.44, 7.88], "N62": [2.2, 4.49, 0.18], "N63": [1.21, 10.09, 2.79], "O64": [1.08, 2.79, 9.23], "O65": [9.74, 1.16, 8.77], "O66": [9.87, 5.59, 0.27], "O67": [1.92, 9.99, 5.71], "O68": [6.73, 9.95, 1.81], "O69": [4.72, 3.17, 2.85], "O70": [8.3, 1.82, 3.95], "O71": [3.13, 5.62, 2.83], "O72": [9.85, 9.91, 6.1], "O73": [6.52, 5.28, 7.01], "O74": [3.47, 1.07, 4.45], "O75": [7.2, 1.65, 10.07], "O76": [4.47, 1.2, 6.82], "O77": [6.24, 2.77, 5.45], "O78": [7.74, 4.36, 9.42], "O79": [10.08, 2.88, 6.63], "O80": [7.02, 7.21, 0.99], "O81": [1.45, 0.26, 8.03], "O82": [3.75, 7.12, 6.61], "O83": [4.87, 10.8, 10.08], "O84": [4.46, 9.4, 5.41], "O85": [5.84, 7.48, 3.78], "O86": [4.27, 4.78, 5.21], "O87": [4.53, 2.68, 0.38], "O88": [7.04, 3.47, 1.54], "O89": [7.08, 10.03, 4.72], "O90": [3.51, 9.62, 7.82], "O91": [3.01, 7.87, 3.92], "O92": [5.48, 7.89, 9.13], "O93": [0.49, 5.39, 2.6], "O94": [2.13, 3.34, 3.87], "O95": [10.22, -0.06, 0.38], "O96": [9.8, 2.95, 0.26], "O97": [0.29, 8.17, 4.24], "O98": [2.08, 2.31, 6.61], "O99": [2.36, 9.97, 10.57], "O100": [8.01, 6.91, 8.58], "O101": [8.71, 6.39, 2.9], "O102": [9.22, 10.39, 3.33], "O103": [3.4, 1.7, 9.1], "O104": [0.41, 1.23, 4.7], "O105": [5.68, 2.77, 8.27], "O106": [5.38, 5.71, 2.01], "O107": [9.87, 3.87, 4.27], "O108": [1.27, 7.86, 6.74], "O109": [6.21, 1.24, 3.05], "O110": [3.98, 0.13, 1.93], "O111": [1.74, 1.57, 0.8], "C112": [2.73, 2.69, -0.15]}}, "gap_in_hse06_ev": 3.96, "gap_in_r2scan_ev": 3.12, "levels": [{"charges": "+1/0", "above_valence_edge_in_hse06_ev": 2.71, "below_conduction_edge_in_hse06_ev": 1.25, "above_valence_edge_in_r2scan_ev": 1.77}, {"charges": "0/−1", "above_valence_edge_in_hse06_ev": 1.33, "below_conduction_edge_in_hse06_ev": 2.64, "above_valence_edge_in_r2scan_ev": 0.75}, {"charges": "+1/−1", "above_valence_edge_in_hse06_ev": 2.02, "below_conduction_edge_in_hse06_ev": 1.95, "above_valence_edge_in_r2scan_ev": 1.26}], "vertical_levels": [{"from_charge": "+1", "to_charge": "0", "above_valence_edge_in_hse06_ev": 4.24, "below_conduction_edge_in_hse06_ev": -0.28, "notes_on_hse06": ["Here it lies within the conduction band."]}, {"from_charge": "0", "to_charge": "−1", "above_valence_edge_in_hse06_ev": 3.14, "below_conduction_edge_in_hse06_ev": 0.82}, {"from_charge": "−1", "to_charge": "0", "above_valence_edge_in_hse06_ev": -0.22, "below_conduction_edge_in_hse06_ev": 4.19, "notes_on_hse06": ["Here it lies within the valence band."]}], "u_by_charge_in_hse06_ev": {"0": -1.38}, "states_in_hse06": [{"charge": "+1", "unpaired_electrons": 0, "lowest_of_the_charges_tried_at_fermi_levels": "below 2.02 eV", "formation_energy_in_r2scan_ev": 6.64, "correction_included_in_hse06_ev": 0.16, "bonds_of_the_added_C": "O at 1.26, O at 1.30, N at 1.39 Å", "unpaired_electrons_tried_in_either_method": [0], "starts": {"HSE06": 1, "r²SCAN": 9}, "largest_force_ev_per_angstrom": 0.036, "relaxed_positions_of_atoms_that_moved_over_0.15_angstrom": {"Al5": [5.39, 1.36, 9.47], "Al12": [-0.11, 1.68, 10.13], "Al41": [2.91, -0.1, 8.93], "N52": [7.32, 0.42, 7.17], "N62": [2.09, 4.29, 0.32], "O64": [0.89, 2.77, 9.13], "O65": [9.64, 1.06, 8.62], "O69": [4.81, 3.18, 2.98], "O83": [5.08, 10.61, 10.09], "O87": [3.88, 2.94, 0.78], "O88": [6.9, 3.37, 1.47], "O95": [10.46, 0.0, 0.33], "O103": [3.59, 1.54, 9.12], "O111": [1.9, 2.0, 0.91], "C112": [2.63, 3.05, 0.68]}}, {"charge": "0", "unpaired_electrons": 1, "carriers": "on or beside the defect", "formation_energy_in_r2scan_ev": 8.41, "bonds_of_the_added_C": "O at 1.25, N at 1.32 Å", "atoms_with_most_spin": [{"atom": "C112", "spin": 0.61}, {"atom": "O111", "spin": 0.12, "from_the_added_atom_angstrom": 1.3, "bonds": "C at 1.25, Al at 2.00 Å"}, {"atom": "N62", "spin": 0.11, "from_the_added_atom_angstrom": 1.3, "bonds": "C at 1.32, Al at 1.95, Al at 1.97, Al at 2.23 Å"}], "unpaired_electrons_tried_in_either_method": [1], "starts": {"HSE06": 2, "r²SCAN": 11}, "largest_force_ev_per_angstrom": 0.03, "relaxed_positions_of_atoms_that_moved_over_0.15_angstrom": {"Al5": [5.26, 1.55, 9.82], "Al12": [-0.13, 1.62, 10.07], "Al23": [0.3, 4.23, 9.98], "Al24": [3.94, 7.78, 8.28], "Al30": [7.94, 0.46, 8.84], "Al33": [3.36, 5.13, 9.46], "Al36": [4.62, 1.57, 2.49], "Al37": [3.67, 10.95, 5.51], "Al45": [2.97, 8.47, 5.77], "N52": [7.32, 0.41, 7.16], "N53": [2.67, 6.9, 9.39], "N58": [5.09, 5.07, 10.14], "N62": [2.02, 4.22, 0.43], "O64": [0.89, 2.73, 9.1], "O65": [9.62, 1.02, 8.58], "O67": [2.02, 10.09, 5.6], "O69": [4.86, 3.33, 2.92], "O74": [3.46, 1.23, 4.08], "O76": [4.4, 1.21, 6.6], "O83": [5.02, 10.64, 10.04], "O87": [4.85, 2.35, 0.73], "O90": [3.34, 9.36, 7.93], "O92": [5.48, 7.72, 9.15], "O95": [10.43, -0.03, 0.3], "O103": [3.53, 1.53, 9.07], "O111": [1.88, 1.91, 0.94], "C112": [2.35, 3.07, 0.98]}}, {"charge": "−1", "unpaired_electrons": 0, "carriers": "on or beside the defect", "lowest_of_the_charges_tried_at_fermi_levels": "above 2.02 eV", "formation_energy_in_r2scan_ev": 9.15, "correction_included_in_hse06_ev": 0.23, "bonds_of_the_added_C": "O at 1.34, N at 1.41 Å", "unpaired_electrons_tried_in_either_method": [0, 2], "starts": {"HSE06": 1, "r²SCAN": 16}, "largest_force_ev_per_angstrom": 0.024, "relaxed_positions_of_atoms_that_moved_over_0.15_angstrom": {"Al12": [0.05, 1.65, 10.13], "Al23": [0.36, 4.23, 9.98], "Al24": [3.94, 7.74, 8.29], "Al31": [3.5, 2.51, 7.6], "Al32": [5.5, 4.03, 1.2], "Al33": [3.32, 5.06, 9.53], "Al36": [4.6, 1.64, 2.39], "Al37": [3.69, 10.96, 5.48], "Al45": [2.99, 8.48, 5.78], "N53": [2.67, 6.88, 9.4], "N58": [5.09, 5.08, 10.14], "N62": [2.03, 4.18, 0.43], "O64": [0.93, 2.78, 9.03], "O65": [9.71, 1.01, 8.64], "O67": [2.04, 10.1, 5.59], "O69": [4.94, 3.36, 2.92], "O74": [3.45, 1.25, 4.08], "O76": [4.43, 1.2, 6.6], "O83": [5.02, 10.63, 10.02], "O87": [4.99, 2.35, 0.69], "O88": [7.21, 3.53, 1.59], "O90": [3.36, 9.33, 7.92], "O92": [5.49, 7.72, 9.15], "O93": [0.48, 5.51, 2.71], "O95": [10.45, -0.04, 0.32], "O103": [3.57, 1.52, 9.05], "O111": [1.76, 1.88, 0.82], "C112": [2.41, 3.01, 1.12]}}]}